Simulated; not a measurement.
{"subject": "Diffusion of Au along the coincidence interface of Cu(111) with Ta-terminated WC-type TaN(0001)", "series": ["Solutes and the host's own atoms diffusing along the coincidence interface of Cu(111) with Ta-terminated WC-type TaN(0001), in which the moving element changes", "Diffusion of Au along interfaces of Cu (fcc), in which the liner or cap changes"], "method": "Plane-wave PAW r²SCAN, at a cutoff of 510 eV, with no spin–orbit coupling, zero-point energy, tunnelling or entropy. The periodic cell has 147 sites and one defect, 8.8 Å from its images. Its size is fixed, as are the atoms at its second interface, 14.7 Å away through the Cu and 11.0 Å on the other side. The perfect crystal's cell has 108 sites, and meshes that are about as dense. A learned potential proposed the defect's forms and the hops between them, some of several atoms at once, from 4.5 Å into the Cu, where heights are negative, to 1.0 Å beyond the interface. The guest wasn't tried on the sites of the TaN or inside that, where it may lie lower. An optimiser of ours then relaxed on r²SCAN's forces the forms that might be lowest, and the forms and saddles of the lowest routes, aiming at 0.03 eV/Å, on 6 k-points and with a Gaussian smearing of 0.25 eV. Those runs had no spin. It passed by those of the host's hops that the potential, corrected by the case's DFT results, put about 0.3 eV or more under their route's top. Hops in which atoms pass from site to site in a ring round the cell were left out. Each relaxed hop was traced from end to end, in steps that move no atom by more than about 1 Å, so a short one may have no points but its ends and its top. No frequencies were calculated. Each energy is a single point on 33 k-points, with a search for lower electronic states, extrapolated from a smearing of 0.15 eV. There the program solves a few k-points and interpolates to the rest, and the search's trials take a coarser mesh. The other methods are such single points on r²SCAN's deciding structures, on 33 k-points, scaled to their own volume of Cu: PBEsol (480 eV, lengths × 0.9964) and RPBE (480 eV, lengths × 1.0269). Lengths, charges and moments are r²SCAN's. A route is a chain of hops that carries Au on without end, at least partly along the named direction, and its migration barrier is its highest point over that defect's lowest form. A guest and its vacancy or extra atom travel together, within about half the cell's width, so routes on which they part are left out. Each activation energy counts from the lowest state in its own cell, so where the interface binds the mover it can have a higher one than the crystal and still carry more. An activation energy adds the cost of forming that defect from the lowest state of Au in the same cell, with the host's atoms taken from or given to the perfect crystal.", "known_errors": "In random cases without a gap, a second search, twice as hard and on another potential, changed the easiest direction's value by 0.03 eV on average (2% of the mean value), and by over 0.1 eV in 4 of 32, and the other direction's by 0.02 eV on average (1% of the mean value), and by over 0.1 eV in 3 of 32. In tests, mostly of metals' grain boundaries, a new search in a cell of about twice the area changed the easiest direction's value by 0.15 eV on average (8% of the mean value), and by over 0.1 eV in 7 of 12, and the other direction's by 0.13 eV on average (6% of the mean value), and by over 0.1 eV in 3 of 11. One ordered boundary or interface at 0 K isn't a real one, which is more disordered and has many routes.", "lab_check": "This sort missed its lab check, of activation energies along wires' interfaces. Differences between liners or caps were off by 0.39 eV, or 128% of their measured size. Real liners and caps are often amorphous, and ours are crystals.", "clean_interface": {"method": "r²SCAN", "surface_cells_of_wire_and_partner": [4, 3], "angle_between_their_shortest_lattice_vectors_deg": 30.0, "wire_strain_percent": 0, "partner_principal_strains_percent": [-0.6, -0.6], "wire_thickness_A": 14.7, "partner_thickness_A": 11.0, "wire_atoms_in_a_full_layer": 12, "wire_atoms_added_at_the_interface": 0, "wires_outer_layers": [{"atoms": 12, "spacing_from_the_partners_first_layer_A": 2.31}], "pairs_across_the_interface": {"Cu-N": {"shortest_A": 3.84}, "Cu-Ta": {"shortest_A": 2.54, "within_3.62_A": {"pairs_per_nm2": 54.2, "mean_A": 2.9}}}, "work_of_separation_J_m2": 3.86, "work_of_parting_one_layer_within_the_wire_J_m2": 3.1, "found_by": "learned potentials' searches over translations and the number of the wire's atoms, with the lowest forms relaxed in r²SCAN. The orientation and termination were chosen, and the interface was kept sharp."}, "in_the_perfect_crystal": [{"defect": "Au on a site", "searched": {"PET-MAD": {"starts": 5, "forms": 1}, "r²SCAN": {"forms": 1}}, "forms": [{"form": "A", "Au": {"neighbours_A": {"Cu": [2.59, 2.59, 2.59, 2.6, 2.6, 2.6, 2.6, 2.6, 2.6, 2.6, 2.6, 2.6]}, "next_atom_beyond_those_A": 3.58, "Voronoi_volume_A3": 12.4, "from_the_nearest_Cu_site_A": 0.0, "Bader_charge_e": -0.59}, "over_the_lowest_form_eV": {"r²SCAN": 0.0}}], "lowest_form_over_the_lowest_state_of_Au_here_eV": {"r²SCAN": 0.0, "PBEsol": 0.0, "RPBE": 0.0}}, {"defect": "Au in place of Cu, with one Cu vacancy", "searched": {"PET-MAD": {"starts": 20, "forms": 8, "paths": 19}, "r²SCAN": {"forms": 2, "paths": 2, "further_tops_looked_at": 3}}, "forms": [{"form": "A", "Au": {"neighbours_A": {"Cu": [2.55, 2.55, 2.55, 2.55, 2.59, 2.59, 2.63, 2.63, 2.63, 2.63, 2.67]}, "next_atom_beyond_those_A": 3.47, "Voronoi_volume_A3": 13.5, "from_the_nearest_Cu_site_A": 0.12, "Bader_charge_e": -0.56}, "emptiest_Cu_site_before_it_was_emptied": {"neighbours_A": {"Cu": [2.53, 2.53, 2.53, 2.53, 2.53, 2.53, 2.53, 2.53, 2.53, 2.53, 2.53, 2.53]}, "next_atom_beyond_those_A": 3.58, "Voronoi_volume_A3": 11.4}, "nearest_atom_to_that_site_now_A": 2.41, "Au_to_that_A": 2.41, "over_the_lowest_form_eV": {"r²SCAN": 0.0}}, {"form": "B", "Au": {"neighbours_A": {"Cu": [2.58, 2.59, 2.59, 2.59, 2.59, 2.59, 2.59, 2.59, 2.6, 2.6, 2.6, 2.6]}, "next_atom_beyond_those_A": 3.58, "Voronoi_volume_A3": 12.3, "from_the_nearest_Cu_site_A": 0.02, "Bader_charge_e": -0.61}, "emptiest_Cu_site_before_it_was_emptied": {"neighbours_A": {"Cu": [2.53, 2.53, 2.53, 2.53, 2.53, 2.53, 2.53, 2.53, 2.53, 2.53, 2.53, 2.53]}, "next_atom_beyond_those_A": 3.58, "Voronoi_volume_A3": 11.4}, "nearest_atom_to_that_site_now_A": 2.49, "Au_to_that_A": 3.56, "over_the_lowest_form_eV": {"r²SCAN": 0.16}}], "lowest_form_over_the_lowest_state_of_Au_here_eV": {"r²SCAN": 0.99, "PBEsol": 1.1, "RPBE": 0.87}, "main_hops": [{"hop": 1, "between_forms": ["A", "B"], "atoms_that_move_A": [["Cu", 2.47]], "Cu_at_the_top": {"neighbours_A": {"Cu": [2.33, 2.33, 2.37, 2.37, 2.65, 2.69, 2.83], "Au": [2.7]}, "next_atom_beyond_those_A": 3.25, "Voronoi_volume_A3": 14.5, "Bader_charge_e": 0.12}, "top_over_its_two_ends_eV": {"r²SCAN": [0.81, 0.65]}, "top_over_the_lowest_form_eV": {"r²SCAN": 0.81}}, {"hop": 2, "between_forms": ["A", "A"], "atoms_that_move_A": [["Au", 2.3]], "Au_at_the_top": {"neighbours_A": {"Cu": [2.44, 2.44, 2.45, 2.45, 2.75, 2.75, 2.76, 2.76]}, "next_atom_beyond_those_A": 3.31, "Voronoi_volume_A3": 15.3, "Bader_charge_e": -0.45}, "top_over_its_two_ends_eV": {"r²SCAN": [0.81, 0.81]}, "top_over_the_lowest_form_eV": {"r²SCAN": 0.81}}], "lowest_route_in_any_direction": {"hops_in_a_repeat": 7, "repeat_A": 2.53, "highest_hop": 2, "migration_barrier_eV": {"r²SCAN": 0.81, "PBEsol": 0.83, "RPBE": 0.7}}}, {"defect": "Au as an interstitial, or on a site beside an interstitial Cu atom", "not_calculated": "The learned potential put this defect's forms, and any routes that it found, over 1 eV above another's."}], "at_the_interface": [{"defect": "Au on a site", "searched": {"PET-MAD": {"starts": 20, "forms": 4}, "r²SCAN": {"forms": 3}}, "forms": [{"form": "A", "Au": {"height_A": -1.14, "neighbours_A": {"Cu": [2.45, 2.57, 2.61, 2.62, 2.62, 2.64, 2.64, 2.7, 2.75], "Ta": [2.62, 3.06, 3.07]}, "next_atom_beyond_those_A": 3.42, "Voronoi_volume_A3": 13.6, "from_the_nearest_Cu_site_A": 0.1, "Bader_charge_e": -0.85}, "over_the_lowest_form_eV": {"r²SCAN": 0.0}}, {"form": "B", "Au": {"height_A": -3.23, "neighbours_A": {"Cu": [2.56, 2.56, 2.58, 2.59, 2.59, 2.59, 2.6, 2.61, 2.62, 2.62, 2.63, 2.68]}, "next_atom_beyond_those_A": 3.42, "Voronoi_volume_A3": 12.5, "from_the_nearest_Cu_site_A": 0.05, "Bader_charge_e": -0.59}, "over_the_lowest_form_eV": {"r²SCAN": 0.01}}, {"form": "C", "Au": {"height_A": -3.22, "neighbours_A": {"Cu": [2.56, 2.56, 2.56, 2.61, 2.61, 2.61, 2.61, 2.61, 2.61, 2.61, 2.61, 2.62]}, "next_atom_beyond_those_A": 3.59, "Voronoi_volume_A3": 12.4, "from_the_nearest_Cu_site_A": 0.02, "Bader_charge_e": -0.6}, "over_the_lowest_form_eV": {"r²SCAN": 0.03}}], "lowest_form_over_the_lowest_state_of_Au_here_eV": {"r²SCAN": 0.0, "PBEsol": 0.0, "RPBE": 0.0}}, {"defect": "Au in place of Cu, with one Cu vacancy", "searched": {"PET-MAD": {"starts": 96, "forms": 69, "paths": 140}, "r²SCAN": {"forms": 15, "paths": 11, "further_tops_looked_at": 3}}, "forms": [{"form": "A", "Au": {"height_A": -1.05, "neighbours_A": {"Cu": [2.51, 2.55, 2.6, 2.67, 2.69, 2.87, 2.95, 2.99, 3.15], "Ta": [2.75, 2.77, 2.87]}, "next_atom_beyond_those_A": 3.28, "Voronoi_volume_A3": 15.0, "from_the_nearest_Cu_site_A": 0.7, "Bader_charge_e": -0.83}, "emptiest_Cu_site_before_it_was_emptied": {"height_A": -1.12, "neighbours_A": {"Cu": [2.36, 2.36, 2.36, 2.57, 2.57, 2.57, 2.7, 2.7, 2.7], "Ta": [2.82, 2.82, 2.82]}, "next_atom_beyond_those_A": 3.6, "Voronoi_volume_A3": 12.3}, "nearest_atom_to_that_site_now_A": 1.66, "Au_to_that_A": 1.69, "over_the_lowest_form_eV": {"r²SCAN": 0.0}}, {"form": "B", "Au": {"height_A": -1.06, "neighbours_A": {"Cu": [2.51, 2.56, 2.62, 2.64, 2.69, 2.83, 2.89, 2.94], "Ta": [2.74, 2.78, 2.88]}, "next_atom_beyond_those_A": 3.18, "Voronoi_volume_A3": 14.9, "from_the_nearest_Cu_site_A": 0.53, "Bader_charge_e": -0.84}, "emptiest_Cu_site_before_it_was_emptied": {"height_A": -1.16, "neighbours_A": {"Cu": [2.36, 2.48, 2.54, 2.54, 2.54, 2.55, 2.55, 2.61, 2.7], "Ta": [2.54]}, "next_atom_beyond_those_A": 3.12, "Voronoi_volume_A3": 12.6}, "nearest_atom_to_that_site_now_A": 1.38, "Au_to_that_A": 2.85, "host_atoms_well_off_their_sites": 8, "over_the_lowest_form_eV": {"r²SCAN": 0.05}}, {"form": "C", "Au": {"height_A": -2.98, "neighbours_A": {"Cu": [2.58, 2.58, 2.59, 2.59, 2.63, 2.64, 2.65, 2.67, 2.7, 2.71, 2.75, 2.99, 3.07, 3.07]}, "next_atom_beyond_those_A": 3.68, "Voronoi_volume_A3": 13.4, "from_the_nearest_Cu_site_A": 0.27, "Bader_charge_e": -0.54}, "emptiest_Cu_site_before_it_was_emptied": {"height_A": -1.16, "neighbours_A": {"Cu": [2.36, 2.48, 2.54, 2.54, 2.54, 2.55, 2.55, 2.61, 2.7], "Ta": [2.54]}, "next_atom_beyond_those_A": 3.12, "Voronoi_volume_A3": 12.6}, "nearest_atom_to_that_site_now_A": 1.46, "Au_to_that_A": 4.1, "host_atoms_well_off_their_sites": 8, "over_the_lowest_form_eV": {"r²SCAN": 0.1}}, {"form": "D", "Au": {"height_A": -1.13, "neighbours_A": {"Cu": [2.49, 2.54, 2.61, 2.65, 2.68, 2.7, 2.7, 2.82], "Ta": [2.65, 2.9, 3.06]}, "next_atom_beyond_those_A": 3.43, "Voronoi_volume_A3": 14.9, "from_the_nearest_Cu_site_A": 0.29, "Bader_charge_e": -0.86}, "emptiest_Cu_site_before_it_was_emptied": {"height_A": -1.16, "neighbours_A": {"Cu": [2.36, 2.48, 2.54, 2.54, 2.54, 2.55, 2.55, 2.61, 2.7], "Ta": [2.54]}, "next_atom_beyond_those_A": 3.12, "Voronoi_volume_A3": 12.6}, "nearest_atom_to_that_site_now_A": 1.63, "Au_to_that_A": 2.66, "over_the_lowest_form_eV": {"r²SCAN": 0.17}}, {"form": "E", "Au": {"height_A": -1.11, "neighbours_A": {"Cu": [2.5, 2.57, 2.59, 2.6, 2.62, 2.63, 2.68, 2.69], "Ta": [2.65, 2.86]}, "next_atom_beyond_those_A": 3.2, "Voronoi_volume_A3": 14.5, "from_the_nearest_Cu_site_A": 0.41, "Bader_charge_e": -0.88}, "emptiest_Cu_site_before_it_was_emptied": {"height_A": -1.16, "neighbours_A": {"Cu": [2.36, 2.48, 2.54, 2.54, 2.54, 2.55, 2.55, 2.61, 2.7], "Ta": [2.54]}, "next_atom_beyond_those_A": 3.12, "Voronoi_volume_A3": 12.6}, "nearest_atom_to_that_site_now_A": 1.78, "Au_to_that_A": 2.37, "over_the_lowest_form_eV": {"r²SCAN": 0.23}}], "lowest_form_over_the_lowest_state_of_Au_here_eV": {"r²SCAN": 0.39, "PBEsol": 0.48, "RPBE": 0.32}, "main_hops": [{"hop": 1, "between_forms": ["one that isn't listed", "A"], "atoms_that_move_A": [["Cu", 2.31], ["Cu", 1.61], ["Cu", 1.44], ["Cu", 1.13], ["Cu", 0.9], ["Cu", 0.87]], "Cu_at_the_top": {"height_A": -1.06, "neighbours_A": {"Cu": [2.31, 2.35, 2.38, 2.38, 2.89], "Ta": [2.61, 2.85, 2.88]}, "next_atom_beyond_those_A": 3.1, "Voronoi_volume_A3": 14.2, "Bader_charge_e": -0.21}, "top_over_the_lowest_form_eV": {"r²SCAN": 0.56}}, {"hop": 2, "between_forms": ["one that isn't listed", "A"], "atoms_that_move_A": [["Cu", 2.04], ["Au", 1.71], ["Cu", 1.63], ["Cu", 1.12], ["Cu", 1.1], ["Cu", 0.87], ["Cu", 0.85]], "Au_at_the_top": {"height_A": -1.18, "neighbours_A": {"Cu": [2.46, 2.5, 2.55, 2.56, 2.59, 2.72, 2.75], "Ta": [2.72, 2.88]}, "next_atom_beyond_those_A": 3.11, "Voronoi_volume_A3": 14.8, "Bader_charge_e": -0.81}, "top_over_the_lowest_form_eV": {"r²SCAN": 0.59}}, {"hop": 3, "between_forms": ["A", "one that isn't listed"], "atoms_that_move_A": [["Cu", 2.07], ["Cu", 2.02], ["Au", 1.22], ["Cu", 0.86], ["Cu", 0.83]], "Au_at_the_top": {"height_A": -1.09, "neighbours_A": {"Cu": [2.5, 2.53, 2.6, 2.63, 2.63, 2.66, 2.76, 2.82], "Ta": [2.69, 2.79]}, "next_atom_beyond_those_A": 3.23, "Voronoi_volume_A3": 14.6, "Bader_charge_e": -0.87}, "top_over_the_lowest_form_eV": {"r²SCAN": 0.59}}, {"hop": 4, "between_forms": ["D", "E"], "atoms_that_move_A": [["Au", 2.52], ["Cu", 1.07], ["Cu", 0.97]], "Au_at_the_top": {"height_A": -1.16, "neighbours_A": {"Cu": [2.48, 2.48, 2.52, 2.64, 2.69, 2.75], "Ta": [2.67, 2.88]}, "next_atom_beyond_those_A": 3.1, "Voronoi_volume_A3": 15.8, "Bader_charge_e": -0.77}, "top_over_its_two_ends_eV": {"r²SCAN": [0.43, 0.37]}, "top_over_the_lowest_form_eV": {"r²SCAN": 0.6}}], "lowest_route_along_[-101]": {"highest_hop": 4, "migration_barrier_eV": {"r²SCAN": 0.6, "PBEsol": 0.62, "RPBE": 0.55}}, "lowest_route_along_[1-21]": {"highest_hop": 4, "migration_barrier_eV": {"r²SCAN": 0.6, "PBEsol": 0.62, "RPBE": 0.55}}}, {"defect": "Au as an interstitial, or on a site beside an interstitial Cu atom", "no_result": "No form of it was relaxed at the interface in an otherwise unchanged host."}], "result": {"in the perfect crystal": {"carried_in_r²SCAN_by": "Au in place of Cu, with one Cu vacancy", "activation_energy_eV": {"r²SCAN": 1.79, "PBEsol": 1.93, "RPBE": 1.57}}, "along [-101]": {"carried_in_r²SCAN_by": "Au in place of Cu, with one Cu vacancy", "activation_energy_eV": {"r²SCAN": 0.99, "PBEsol": 1.1, "RPBE": 0.87}}, "along [1-21]": {"carried_in_r²SCAN_by": "Au in place of Cu, with one Cu vacancy", "activation_energy_eV": {"r²SCAN": 0.99, "PBEsol": 1.1, "RPBE": 0.87}}, "segregation_energy_eV_negative_if_bound": {"r²SCAN": -0.03, "PBEsol": -0.07, "RPBE": -0.11}, "easiest_top_over_the_lowest_state_in_the_perfect_crystal_eV": {"r²SCAN": 0.96, "PBEsol": 1.03, "RPBE": 0.76}, "easiest_direction_less_the_perfect_crystal_eV": {"r²SCAN": -0.8, "PBEsol": -0.83, "RPBE": -0.7}, "agreement": "The methods agree on the sign. In r²SCAN, PBEsol and RPBE the activation energy is lower along the interface. They span 0.13 eV, or 16% of the largest.", "with_the_segregation_energy_counted": {"about": "That difference plus the segregation energy is the change in the activation energy of the flux of Au, while it's dilute and in equilibrium with the perfect crystal. A strongly bound one soon fills its sites, and then gains less.", "easiest_direction_less_the_perfect_crystal_eV": {"r²SCAN": -0.84, "PBEsol": -0.9, "RPBE": -0.81}, "agreement": "The methods agree on the sign. In r²SCAN, PBEsol and RPBE that flux has a lower activation energy along the interface. They span 0.09 eV, or 10% of the largest."}, "log10_rates": {"about": "The common logarithm of (kT/h) exp(−E/kT), per second, with that activation energy as E. The prefactor is assumed, and entropies and correlation are left out, so it may be off by a few powers of ten.", "at_100_C": {"easiest direction": {"r²SCAN": -0.5, "PBEsol": -2.0, "RPBE": 1.1, "spread": 3.1}, "perfect crystal": {"r²SCAN": -11.3, "PBEsol": -13.2, "RPBE": -8.3, "spread": 4.9}}, "at_400_C": {"easiest direction": {"r²SCAN": 5.7, "PBEsol": 4.9, "RPBE": 6.6, "spread": 1.7}, "perfect crystal": {"r²SCAN": -0.3, "PBEsol": -1.3, "RPBE": 1.4, "spread": 2.7}}}}, "structures": {"of": "Au in place of Cu, with one Cu vacancy, at the interface, relaxed in r²SCAN", "cell_A": [[7.5849, 4.3791, 0.0], [-7.5849, 4.3791, 0.0], [0.0, 0.0, 25.7241]], "interface_at_z_A": 12.86, "symbols": "N N N Ta Ta Ta N N N Ta Ta Ta N N N Ta Ta Ta Cu Cu Cu Cu Cu Cu Cu Cu Cu Cu Cu Cu Ta Ta Ta N N N Ta Ta Ta N N N Ta Ta Ta Ta Ta Ta N N N Ta Ta Ta N N N Ta Ta Ta Ta Ta Ta N N N Ta Ta Ta N N N Ta Ta Ta Cu Cu Cu Cu Cu Cu Cu Cu Cu Cu Cu Cu Cu Cu Cu Cu Cu Cu Cu Cu Cu Cu Cu Cu Cu Cu Cu Cu Cu Cu Cu Cu Cu Cu Cu Cu Cu Cu Cu Cu Cu Cu Cu Cu Cu Cu Cu Cu Cu Cu Cu Cu Cu Cu Cu Cu Cu Cu Cu Cu Cu Cu Cu Cu Cu Cu Cu Cu Cu Cu Au", "lowest_form_A": [[2.48, 4.38, 21.23], [2.49, 1.46, 21.23], [-0.05, 2.93, 21.23], [1.62, 0.02, 22.7], [4.19, 1.46, 22.7], [1.63, 2.9, 22.7], [-0.05, 8.76, 21.23], [-0.04, 5.84, 21.23], [-2.58, 7.31, 21.23], [-0.9, 4.4, 22.7], [1.66, 5.84, 22.7], [-0.9, 7.28, 22.7], [5.01, 8.76, 21.23], [5.01, 5.84, 21.23], [2.48, 7.31, 21.23], [4.15, 4.4, 22.7], [6.72, 5.84, 22.7], [4.15, 7.28, 22.7], [0.8, 1.46, 24.98], [-0.38, 3.5, 25.01], [2.15, 3.8, 25.01], [3.15, 1.46, 25.01], [-1.73, 5.84, 24.98], [-2.91, 7.88, 25.01], [-0.38, 8.18, 25.01], [0.62, 5.84, 25.01], [3.32, 5.84, 24.98], [2.14, 7.88, 25.01], [4.68, 8.18, 25.01], [5.68, 5.84, 25.01], [1.62, -0.01, 14.06], [4.18, 1.46, 13.99], [1.63, 2.91, 14.06], [2.48, 4.37, 15.5], [2.48, 1.46, 15.49], [-0.06, 2.92, 15.49], [1.64, -0.0, 16.92], [4.17, 1.46, 16.9], [1.64, 2.92, 16.92], [5.01, 0.0, 18.35], [2.48, 1.46, 18.36], [-0.05, 2.92, 18.36], [1.64, 0.0, 19.81], [4.17, 1.46, 19.8], [1.64, 2.92, 19.81], [-0.91, 4.37, 13.96], [1.66, 5.82, 14.02], [-0.88, 7.29, 13.96], [-0.05, 8.75, 15.49], [-0.05, 5.83, 15.45], [-2.57, 7.3, 15.46], [-0.89, 4.38, 16.89], [1.63, 5.84, 16.91], [-0.89, 7.29, 16.89], [2.48, 4.38, 18.36], [-0.05, 5.84, 18.35], [-2.58, 7.3, 18.35], [-0.89, 4.38, 19.8], [1.64, 5.84, 19.8], [-0.89, 7.3, 19.8], [4.15, 4.4, 14.02], [6.7, 5.84, 14.04], [4.15, 7.27, 14.02], [5.0, 8.76, 15.46], [5.01, 5.84, 15.5], [2.47, 7.3, 15.5], [4.17, 4.38, 16.91], [6.69, 5.84, 16.92], [4.16, 7.3, 16.91], [7.53, 4.38, 18.36], [5.01, 5.84, 18.36], [2.48, 7.3, 18.36], [4.17, 4.38, 19.8], [6.69, 5.84, 19.81], [4.17, 7.3, 19.8], [2.04, 0.71, 1.37], [0.84, 2.93, 1.37], [3.34, 2.93, 1.36], [4.58, 0.78, 1.37], [3.34, 0.02, 3.43], [2.08, 2.21, 3.43], [-0.45, 2.23, 3.43], [0.8, 0.02, 3.44], [0.82, 1.5, 5.48], [-0.45, 3.7, 5.51], [2.09, 3.68, 5.49], [3.36, 1.49, 5.5], [2.09, 0.78, 7.54], [0.82, 2.98, 7.54], [3.38, 2.97, 7.55], [4.63, 0.77, 7.6], [3.32, 0.04, 9.62], [2.08, 2.3, 9.53], [-0.44, 2.22, 9.63], [0.87, 0.06, 9.64], [2.39, 3.88, 11.77], [0.13, 2.98, 11.86], [-0.48, 5.1, 1.38], [-1.68, 7.31, 1.37], [0.8, 7.31, 1.36], [2.06, 5.16, 1.37], [0.81, 4.41, 3.44], [-0.45, 6.59, 3.45], [-2.97, 6.6, 3.44], [-1.73, 4.41, 3.45], [-1.71, 5.88, 5.54], [-2.96, 8.07, 5.5], [-0.45, 8.06, 5.52], [0.82, 5.87, 5.52], [-0.43, 5.17, 7.63], [-1.7, 7.35, 7.62], [0.82, 7.34, 7.59], [2.1, 5.13, 7.56], [0.85, 4.39, 9.66], [-0.44, 6.68, 9.77], [-2.98, 6.6, 9.68], [-1.65, 4.43, 9.74], [-0.21, 8.87, 11.84], [0.48, 5.5, 11.77], [-1.83, 5.92, 11.76], [-2.65, 8.11, 11.7], [4.57, 5.09, 1.37], [3.37, 7.31, 1.37], [5.86, 7.32, 1.36], [7.11, 5.16, 1.37], [5.87, 4.41, 3.44], [4.61, 6.59, 3.44], [2.08, 6.6, 3.44], [3.34, 4.4, 3.43], [3.35, 5.87, 5.49], [2.08, 8.06, 5.5], [4.61, 8.07, 5.51], [5.88, 5.89, 5.5], [4.64, 5.17, 7.56], [3.34, 7.34, 7.55], [5.89, 7.36, 7.58], [7.16, 5.16, 7.56], [5.93, 4.49, 9.64], [4.59, 6.68, 9.6], [2.07, 6.54, 9.61], [3.44, 4.44, 9.62], [4.47, 8.32, 11.72], [5.66, 6.18, 11.72], [3.39, 5.93, 11.72], [1.8, 7.58, 11.77], [2.48, 1.33, 11.82]], "top_of_the_easiest_route_A": [[2.48, 4.38, 21.23], [2.49, 1.46, 21.23], [-0.05, 2.93, 21.23], [1.62, 0.02, 22.7], [4.19, 1.46, 22.7], [1.63, 2.9, 22.7], [-0.05, 8.76, 21.23], [-0.04, 5.84, 21.23], [-2.58, 7.31, 21.23], [-0.9, 4.4, 22.7], [1.66, 5.84, 22.7], [-0.9, 7.28, 22.7], [5.01, 8.76, 21.23], [5.01, 5.84, 21.23], [2.48, 7.31, 21.23], [4.15, 4.4, 22.7], [6.72, 5.84, 22.7], [4.15, 7.28, 22.7], [0.8, 1.46, 24.98], [-0.38, 3.5, 25.01], [2.15, 3.8, 25.01], [3.15, 1.46, 25.01], [-1.73, 5.84, 24.98], [-2.91, 7.88, 25.01], [-0.38, 8.18, 25.01], [0.62, 5.84, 25.01], [3.32, 5.84, 24.98], [2.14, 7.88, 25.01], [4.68, 8.18, 25.01], [5.68, 5.84, 25.01], [1.65, 0.02, 14.05], [4.19, 1.46, 14.04], [1.66, 2.91, 13.95], [2.51, 4.38, 15.47], [2.49, 1.48, 15.48], [-0.03, 2.94, 15.46], [1.65, 0.01, 16.92], [4.18, 1.47, 16.91], [1.65, 2.93, 16.89], [5.02, 0.0, 18.36], [2.49, 1.47, 18.36], [-0.04, 2.92, 18.35], [1.64, 0.0, 19.81], [4.17, 1.46, 19.81], [1.64, 2.92, 19.8], [-0.9, 4.41, 14.01], [1.67, 5.83, 14.02], [-0.85, 7.27, 14.03], [-0.04, 8.77, 15.5], [-0.03, 5.84, 15.49], [-2.55, 7.3, 15.49], [-0.88, 4.38, 16.91], [1.65, 5.84, 16.91], [-0.88, 7.3, 16.92], [2.49, 4.38, 18.35], [-0.04, 5.84, 18.36], [-2.57, 7.3, 18.36], [-0.89, 4.38, 19.8], [1.64, 5.84, 19.81], [-0.89, 7.3, 19.81], [4.23, 4.39, 14.01], [6.73, 5.85, 14.02], [4.15, 7.27, 14.01], [5.01, 8.76, 15.49], [5.03, 5.85, 15.48], [2.49, 7.3, 15.5], [4.18, 4.38, 16.91], [6.71, 5.85, 16.91], [4.18, 7.3, 16.91], [7.54, 4.38, 18.36], [5.02, 5.84, 18.36], [2.49, 7.3, 18.36], [4.17, 4.38, 19.8], [6.7, 5.84, 19.8], [4.17, 7.3, 19.8], [2.01, 0.69, 1.37], [0.81, 2.9, 1.37], [3.3, 2.91, 1.36], [4.55, 0.76, 1.37], [3.27, -0.02, 3.43], [2.01, 2.16, 3.44], [-0.52, 2.18, 3.44], [0.73, -0.01, 3.44], [0.72, 1.44, 5.52], [-0.54, 3.62, 5.52], [1.98, 3.62, 5.49], [3.25, 1.43, 5.5], [1.97, 0.7, 7.59], [0.7, 2.88, 7.62], [3.21, 2.88, 7.55], [4.5, 0.68, 7.57], [3.21, -0.1, 9.66], [1.93, 2.13, 9.72], [-0.61, 2.1, 9.67], [0.68, -0.05, 9.63], [2.96, 0.91, 11.83], [0.63, 1.22, 11.77], [-0.33, 3.33, 11.77], [-0.52, 5.07, 1.36], [-1.72, 7.28, 1.37], [0.77, 7.29, 1.36], [2.01, 5.14, 1.37], [0.74, 4.36, 3.43], [-0.52, 6.55, 3.43], [-3.05, 6.56, 3.43], [-1.79, 4.36, 3.44], [-1.81, 5.81, 5.5], [-3.08, 8.0, 5.49], [-0.55, 8.01, 5.49], [0.71, 5.82, 5.48], [-0.56, 5.09, 7.57], [-1.84, 7.26, 7.56], [0.68, 7.28, 7.55], [1.93, 5.09, 7.51], [0.7, 4.33, 9.7], [-0.61, 6.56, 9.65], [-3.16, 6.5, 9.59], [-1.78, 4.37, 9.64], [-0.8, 8.12, 11.65], [0.31, 5.67, 11.81], [-2.07, 6.04, 11.75], [4.53, 5.07, 1.36], [3.34, 7.28, 1.37], [5.83, 7.29, 1.36], [7.07, 5.14, 1.37], [5.8, 4.36, 3.42], [4.54, 6.55, 3.43], [2.01, 6.56, 3.42], [3.26, 4.36, 3.43], [3.24, 5.82, 5.47], [1.98, 8.01, 5.5], [4.51, 8.0, 5.5], [5.78, 5.82, 5.49], [4.49, 5.1, 7.51], [3.22, 7.26, 7.55], [5.76, 7.27, 7.58], [7.01, 5.08, 7.57], [5.66, 4.35, 9.6], [4.45, 6.56, 9.64], [1.9, 6.5, 9.59], [3.18, 4.41, 9.48], [4.79, 8.12, 11.72], [5.49, 5.77, 11.76], [3.09, 5.83, 11.72], [1.66, 7.66, 11.73], [3.41, 3.34, 11.7]]}, "run_times": ["search for forms and paths on the learned potential PET-MAD, 22 runs (107 to 148 atoms): 1 to 2,734 s each on 8 vCPUs (AMD EPYC, AMD EPYC 9755, Intel Xeon).", "search for forms and paths on the learned potential PET-MAD, 4 runs (146 to 148 atoms): 3 to 2,369 s each on 16 vCPUs (AMD EPYC, AMD EPYC 9755, Intel Xeon).", "force constants on the learned potential PET-MAD, from which DFT's optimiser starts, 16 runs (146 to 148 atoms): 45 to 240 s each on 8 vCPUs (AMD EPYC, AMD EPYC 9755, Intel Xeon).", "r²SCAN relaxations of forms, paths and saddles in the DFT code, 20 runs (146 to 148 atoms): 11 to 166 s each on one H100.", "r²SCAN single point, with a search for lower electronic states, in the DFT code, 18 runs (107 to 147 atoms): 38 to 81 s each on one H100.", "PBEsol stresses of the perfect crystal, for its lattice, in the DFT code (1 atoms): 4 s on 16 vCPUs (AMD EPYC).", "PBEsol single point, with a search for lower electronic states, in the DFT code, 11 runs (107 to 147 atoms): 22 to 45 s each on one H100.", "RPBE stresses of the perfect crystal, for its lattice, in the DFT code (1 atoms): 5 s on 16 vCPUs (AMD EPYC).", "RPBE single point, with a search for lower electronic states, in the DFT code, 11 runs (107 to 147 atoms): 25 to 50 s each on one H100.", "r²SCAN single point, with a search for lower electronic states, in the DFT code (147 atoms): 59 s on one H200.", "PBEsol single point, with a search for lower electronic states, in the DFT code (147 atoms): 34 s on one H200.", "RPBE single point, with a search for lower electronic states, in the DFT code (147 atoms): 35 s on one H200.", "r²SCAN relaxations of forms, paths and saddles in the DFT code, 6 runs (107 to 108 atoms): 215 to 519 s each on 8 vCPUs (AMD EPYC 9755)."]}